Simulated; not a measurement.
{"formula": "Mn2Fe3Sb(PO4)6", "space_group": "R3", "property": "orbital make-up of the electronic states", "method": {"name": "r²SCAN+U (U = 1.7 eV on Mn and 2.5 eV on Fe), with Löwdin's projections of the states", "program": "our DFT code", "known_error": "In our tests on eleven compounds of Cr to Ni, VASP's U, which acts on other orbitals than our DFT code's, gave the d states 1 to 9 points more of the valence edge, in one made the lowest empty state another band's, and moved the d states' centre up by up to 0.4 eV and the anion's p down by up to 0.6 in the five where those were compared, while another choice of orbitals often changes a share by 10 to 60% of itself."}, "notes": ["Our DFT code projects the states on free atoms' orbitals, made orthogonal by Löwdin's method, and our own script averages over energy, so counts and shares are approximate.", "A shell's centre is the mean energy of the middle 80% of its filled states, over all its element's atoms, and its marks are the means around their 10% and 90% points. Its count includes its share of the bonds, so a formally empty shell has one too.", "What a shell has below the lowest energy that is counted, as in the 2s bands of N, O and F, is left out, so its count can be short.", "Energies are from the valence-band top, and states are counted down to −12 eV, or −17 for Sb 5s. A shell may have gaps between its marks, so its centre is a mean and needn't be a level. Weight in a distant band can pull a mark far out, and the centre too.", "The U lowers the filled states of the shell that it acts on and raises the empty ones, so these figures depend on its size.", "The shares of the highest filled and the lowest empty state are means over any states that are degenerate with them. Those within 0.3 eV can differ, since a flatter band nearby can outweigh that state.", "The rest of the states lies in shells that aren't named, such as most elements' outer s, or in no orbital, as between the atoms. Most metals' empty p shells aren't projected on, so their neighbours' counts and shares take in part of that weight.", "These states are calculated without spin–orbit coupling, which would split Sb 5p.", "The remaining notes are on the crystal's structure and ground state.", "In our tests on oxides, the gap in r²SCAN with a U missed measured ones by 0.5 eV on average, and was about as often too wide as too narrow.", "r²SCAN+U can choose the wrong magnetic order, or give one to a crystal that really has none."], "structure": {"cell": {"a": 8.589, "c": 21.082}, "sites": [["Mn", "3a", 0, 0, -0.0009], ["Mn", "3a", 0, 0, 0.4931], ["Fe", "3a", 0, 0, 0.1396], ["Fe", "3a", 0, 0, 0.3478], ["Fe", "3a", 0, 0, 0.6377], ["Sb", "3a", 0, 0, 0.8493], ["P", "9b", 0.0024, 0.7088, 0.2426], ["P", "9b", 0.0394, 0.3701, 0.4085], ["O", "9b", 0.0175, 0.8381, 0.9135], ["O", "9b", 0.0183, 0.1833, 0.4157], ["O", "9b", 0.1393, 0.4687, 0.471], ["O", "9b", 0.1391, 0.672, 0.8492], ["O", "9b", 0.1392, 0.6745, 0.9696], ["O", "9b", 0.1442, 0.4702, 0.3507], ["O", "9b", 0.1647, 0.6811, 0.2379], ["O", "9b", 0.1689, 0.4788, 0.7387]], "relaxed_in": "r²SCAN+U (U = 1.7 eV on Mn and 2.5 eV on Fe)", "starting_structure": "a calculated one from the Materials Project"}, "values": {"filled_shells": {"Mn 3d": {"electrons_per_atom": 5.1, "centre_eV": -2.09, "lower_mark_eV": -4.5, "upper_mark_eV": -0.4}, "Fe 3d": {"electrons_per_atom": 5.6, "centre_eV": -6.09, "lower_mark_eV": -8.1, "upper_mark_eV": -2.2}, "Sb 5s": {"electrons_per_atom": 0.7, "centre_eV": -10.91, "lower_mark_eV": -11.8, "upper_mark_eV": -5.1}, "Sb 5p": {"electrons_per_atom": 1.1, "centre_eV": -7.65, "lower_mark_eV": -9.7, "upper_mark_eV": -3.7}, "P 3p": {"electrons_per_atom": 1.0, "centre_eV": -5.68, "lower_mark_eV": -8.0, "upper_mark_eV": -2.8}, "O 2p": {"electrons_per_atom": 5.1, "centre_eV": -3.5, "lower_mark_eV": -7.6, "upper_mark_eV": -1.0}}, "shares_within_0.3_eV_of_the_valence_band_top_percent": {"Mn 3d": 48, "O 2p": 45, "Fe 3d": 2, "P 3p": 1, "the rest": 4}, "shares_within_0.3_eV_of_the_conduction_band_bottom_percent": {"Fe 3d": 90, "O 2p": 8, "P 3p": 1, "the rest": 2}, "shares_of_the_highest_filled_state_percent": {"O 2p": 51, "Mn 3d": 44, "Fe 3d": 1, "the rest": 4}, "shares_of_the_lowest_empty_state_percent": {"Fe 3d": 88, "O 2p": 7, "P 3p": 1, "Sb 5s": 1, "the rest": 2}, "other_spins_edge_below_the_valence_band_top_eV": 0.39, "other_spins_edge_above_the_conduction_band_bottom_eV": 0.1, "top_and_bottom_have_opposite_spins": false}, "ground_state": {"method": "r²SCAN+U", "program": "our DFT code", "energy_above_hull_meV_per_atom": 9, "magnetic_order": "ferrimagnetic"}, "run_times": {"this_property": ["Our DFT code, r²SCAN+U single point with density of states (36 atoms, 4×4×4 k-mesh, 8×8×8 k-mesh for the density of states, spin-polarised): 3.9 min on 16 vCPUs (AMD EPYC)."]}}